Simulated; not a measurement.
{"formula": "SmCrO3", "space_group": "Pnma", "property": "sound speeds, the Debye temperature, and rough estimates of the thermal conductivity", "method": {"name": "Christoffel's equation for sound, starting from the crystal as relaxed in LAK", "program": "VASP 6.6.1", "in_general": "The elastic constants, from strained cells in the ground state's own method, give the speeds and the Debye temperature. Cahill's model gives the conductivity of a glass, and Slack's formula a rough one for the crystal, with no scattering calculated and the anharmonicity guessed from Poisson's ratio. In our test on 51 measured crystals, with r²SCAN's elastic constants, Slack's was typically off by a factor of 2.6, either way. The ground state's own program gives the stresses. Our own scripts fit the elastic constants to them, and apply the published formulas.", "caveats": ["Our PAW files hold the 4f electrons of Sm in the core, as those of a trivalent ion, so its 4f moments and levels are left out unless a method treats that shell by name."]}, "caution": "Some of these results are doubtful; see the notes after them.", "values": {"longitudinal_sound_speed_of_a_polycrystal_in_km/s": null, "shear_sound_speed_of_a_polycrystal_in_km/s": null, "Debye_mean_of_the_sound_speeds_in_km/s": null, "highest_sound_speed_in_any_direction_in_km/s": null, "lowest_sound_speed_in_any_direction_in_km/s": null, "acoustic_impedance_of_a_polycrystal_in_MRayl": null, "Debye_temperature_from_the_elastic_constants_in_K": null, "least_lattice_thermal_conductivity_at_300_K_by_Cahill's_model_in_W/(m_K)": null, "lattice_thermal_conductivity_at_300_K_by_Slack's_formula_in_W/(m_K)": null}, "structure": {"cell": {"a": 5.584, "b": 7.726, "c": 5.406}, "sites": [["Sm", "4c", 0.0553, 0.25, 0.4869], ["Cr", "4a", 0, 0, 0], ["O", "4c", 0.4742, 0.25, 0.5913], ["O", "8d", 0.2046, 0.5478, 0.7025]], "relaxed_in": "LAK", "starting_structure": "a calculated one from the Materials Project"}, "notes_on_the_results": {"notes": ["Sound, from the elastic constants by VASP's LAK: not settled. A strained cell lies 0.4 meV per atom lower than it would if its stress were linear in the strain, so the stresses give no reliable elastic constants. That can happen where a strain lets an open shell's orbitals or spins settle into another state, or where the crystal is near an instability."]}, "run_times": {"this_calculation": ["The learned potential PET-OMat, finite-difference Hessian to precondition DFT's relaxation, 7 runs (20 atoms): 11 to 12 s each on 4 vCPUs (Intel Xeon), summing to 80 s.", "VASP, LAK relaxation in a fixed cell for the elastic constants, 4 runs (20 atoms, 90 k-points, spin-polarised): from 11 min (3 steps) to 48 min (9 steps) on 32 vCPUs, summing to 94 min.", "VASP, LAK relaxation in a fixed cell for the elastic constants, 3 runs (20 atoms, 90 k-points, spin-polarised): from 13 min (3 steps) to 28 min (5 steps) on 16 vCPUs (AMD EPYC), summing to 64 min.", "Together these used 68 vCPU-hours."]}}